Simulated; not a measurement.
{"formula": "CrSn2Se4", "space_group": "Pbam", "property": "electric field gradients and quadrupole couplings", "method": {"name": "r²SCAN", "program": "dft", "known_error": "In our tests on 74 crystals, none a known magnet or with a U, 83 quadrupole couplings lay typically 10% from the measured ones, but small ones can be far off, and in four salts with nearly degenerate d orbitals Fe's Mössbauer splittings were mostly 1.6 to 3 times too large."}, "notes": ["The gradients are for atoms at rest. Vzz is the tensor's principal value of largest size. A coupling is the size of eQVzz/h, for the isotope's tabulated quadrupole moment Q (Stone, IAEA, INDC(NDS)-0833, 2021). A site's number counts its element's sites in the structure's order.", "Spin–orbit coupling is left out, which can move the gradients at and beside Sn. In our tests it moved some heavy elements' by next to nothing, and Bi's in Bi₂Se₃ by over half.", "The gradients are those of the magnetic state, whose order, uneven filling of the orbitals or slight distortion can give a site a gradient or an asymmetry that the structure's symmetry forbids. Where it makes a site's atoms differ, the largest is given. An NQR line leaves out the hyperfine field of that order, which would split it.", "The remaining notes are on the crystal's structure and ground state.", "Without a U, r²SCAN can turn an insulating sulfide or selenide with moments into a metal, as r²SCAN did GaV₄S₈ in our tests, though most such metals had no gap in HSE06 either.", "r²SCAN can give a metal moments that are too large, or that the real one lacks, and can choose the wrong order."], "caution": "Some of these results are doubtful; see the notes after them.", "values": {"sites": {"Cr": {"Vzz_1e21_V_per_m2": 0.96, "asymmetry": 0.68, "Vzz_axis": "at 88° to its shortest bond (to Se)", "isotope": "53Cr", "quadrupole_coupling_size_MHz": 3.5, "highest_NQR_line_MHz": 1.88}, "Sn": {"Vzz_1e21_V_per_m2": -6.71, "asymmetry": 0.17}, "Se1": {"Vzz_1e21_V_per_m2": -11.7, "asymmetry": 0.61}, "Se2": {"Vzz_1e21_V_per_m2": 10.3, "asymmetry": 0.08}}}, "structure": {"cell": {"a": 7.295, "b": 12.659, "c": 3.882}, "sites": [["Cr", "2a", 0, 0, 0], ["Sn", "4h", 0.1382, 0.3512, 0.5], ["Se", "4g", 0.1133, 0.8102, 0], ["Se", "4h", 0.2182, 0.0504, 0.5]], "relaxed_in": "r²SCAN", "starting_structure": "a calculated one from the Alexandria database"}, "ground_state": {"method": "r²SCAN", "program": "dft", "energy_above_hull_meV_per_atom": 77, "magnetic_order": "ferromagnetic"}, "notes_on_the_results": {"notes": ["By Löwdin's projections, Cr's d orbitals hold 4.72 electrons, and dxy + dx²−y² − (dxz + dyz)/2 − dz² is 0.00, with z along the axis of Vzz. These counts move charge from anions to cations, so they compare only between sites with like neighbours, and to about 0.03 electron. A positive imbalance makes Vzz more positive, but uneven p orbitals, which aren't counted, often outweigh it.", "At Sn, Se1 and Se2, a coarser mesh of k-points may change the gradient by up to a quarter, or by 0.04 × 10²¹ V/m² where it is small."]}, "run_times": {"this_property": ["r²SCAN single point with electric field gradients, 2 runs (14 atoms, spin-polarised): 46 s (270 k-points) and 72 s (520 k-points) on 16 vCPUs (AMD EPYC).", "r²SCAN single point (14 atoms, 288 k-points, spin-polarised): 68 s on 16 vCPUs (AMD EPYC).", "Together these used 50 vCPU-minutes."]}}